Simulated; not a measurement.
{"formula": "Ca2IrPt3Si4", "space_group": "P-4m2", "property": "orbital make-up of the electronic states", "method": {"name": "r²SCAN, with Löwdin's projections of the states", "program": "our DFT code", "known_error": "In our tests on 61 crystals, our DFT code and VASP agreed within 0.05 eV on a centre and 1 point on a share nine times in ten, but another choice of orbitals often changes a share by 10 to 60% of itself, and typically moves a centre by 0.1 eV, or by 0.3 for an early metal's d and 0.7 for a metal's p."}, "notes": ["Our DFT code projects the states on free atoms' orbitals, made orthogonal by Löwdin's method, and our own script averages over energy, so counts and shares are approximate.", "A shell's centre is the mean energy of the middle 80% of its filled states, over all its element's atoms, and its marks are the means around their 10% and 90% points. Its count includes its share of the bonds, so a formally empty shell has one too.", "Energies are from the Fermi level, and states are counted down to −12 eV, or −17 for Si 3p. A shell may have gaps between its marks, so its centre is a mean and needn't be a level. Weight in a distant band can pull a mark far out, and the centre too.", "Densities of states are of both spins, and are converged to about 5%, except beside narrow peaks and in dips. Those at the Fermi level are averaged over about 0.1 eV, so beside a steep edge they take in its tail.", "The rest of the states lies in shells that aren't named, such as most elements' outer s, or in no orbital, as between the atoms. Most metals' empty p shells aren't projected on, so their neighbours' counts and shares take in part of that weight.", "The empty d shell of Ca is projected on for the shares, and not for the counts.", "The d shell of Ca is wide enough to take in part of the neighbours' states, so its weight at the Fermi level can be too high.", "These states are calculated without spin–orbit coupling, which would split Ir 5d and Pt 5d."], "values": {"filled_shells": {"Ir 5d": {"electrons_per_atom": 8.2, "centre_eV": -3.58, "lower_mark_eV": -6.3, "upper_mark_eV": -1.7}, "Pt 5d": {"electrons_per_atom": 9.0, "centre_eV": -4.64, "lower_mark_eV": -6.7, "upper_mark_eV": -2.4}, "Si 3p": {"electrons_per_atom": 3.0, "centre_eV": -4.25, "lower_mark_eV": -7.5, "upper_mark_eV": -0.7}}, "states_at_the_fermi_level_per_eV_per_atom": 0.29, "mean_states_per_eV_per_atom_in_ranges_from_the_fermi_level": {"−1.5 to 0 eV": 0.37, "−0.3 to 0 eV": 0.34, "0 to 0.3 eV": 0.3, "0 to 1.5 eV": 0.38}, "shares_at_the_fermi_level_percent": {"Si 3p": 40, "Ca 3d": 20, "Pt 5d": 17, "Ir 5d": 10, "the rest": 13}, "states_at_the_fermi_level_per_eV_per_atom_of_its_element": {"Ca 3d": 0.29, "Ir 5d": 0.29, "Pt 5d": 0.16, "Si 3p": 0.29}}, "structure": {"cell": {"a": 4.093, "c": 10.166}, "sites": [["Ca", "2g", 0, 0.5, 0.2534], ["Ir", "1a", 0, 0, 0], ["Pt", "1b", 0.5, 0.5, 0], ["Pt", "2g", 0, 0.5, 0.6298], ["Si", "1c", 0.5, 0.5, 0.5], ["Si", "1d", 0, 0, 0.5], ["Si", "2g", 0, 0.5, 0.8677]], "relaxed_in": "r²SCAN", "starting_structure": "a calculated one from the Alexandria database"}, "ground_state": {"method": "r²SCAN", "program": "our DFT code", "energy_above_hull_meV_per_atom": 0, "magnetic_order": "none"}, "notes_on_the_results": {"notes": ["Within 1.5 eV of the Fermi level the density of states, per eV and atom and averaged over about 0.1 eV, is highest (0.50) at −0.65 eV. Within 1.5 eV of the Fermi level it is lowest (0.29) at the Fermi level."]}, "run_times": {"this_property": ["Our DFT code, r²SCAN single point with density of states, 2 runs (10 atoms, 324 k-points, 1,792-point k-mesh for the density of states): 17 to 21 s each on 16 vCPUs (AMD EPYC).", "Of these, the runs added for the analysis of the shells (methods run: r²SCAN) used 5.6 vCPU-minutes.", "Of these, the runs added for the analysis of the Fermi level (methods run: r²SCAN) used 4.5 vCPU-minutes.", "A calculation may also rest on runs that weren't added for it."]}}